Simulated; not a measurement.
{"formula": "BaSr2Al2P4", "space_group": "C2/m", "property": "relaxed structure and formation energy", "method": {"name": "r²SCAN+rVV10", "program": "dft"}, "notes": ["A learned potential took the relaxation's first steps, and DFT finished it. No distortion of lower symmetry was looked for, except any that an order of spins or orbitals brings, so the crystal may be unstable against one.", "The hull is built from a list of measured and predicted phases of these elements, in the same method. Most of those were relaxed by a learned potential and then loosely by DFT, which in a few left the potential's cell as it was.", "A label such as P1 counts that element's sites, in the structure's order.", "Our list of phases has no other structure of this formula, so none was compared."], "caution": "Some of these results are doubtful; see the notes after them.", "values": {"formation_energy_eV_per_atom": -1.074, "energy_above_hull_meV_per_atom": 120, "cohesive_energy_eV_per_atom": 4.16, "band_gap_eV": 0.66, "gap_is_direct": false, "least_direct_gap_eV": 0.86, "density_g_per_cm3": 3.33, "volume_Å3_per_atom": 27.19, "magnetic_order": "none", "dimensions_of_bonding": 3, "is_polar": false, "nearest_neighbours_Å": {"Al–P": 2.3, "Sr–P": 3.12, "Ba–P": 3.2}, "neighbours": {"Ba": "6 P (4 at 3.20 and 2 at 3.29 Å) [BaP₆ octahedron, angles 77 to 103°]", "Sr": "6 P (2 at 3.12, 2 at 3.17 and 2 at 3.21 Å) [distorted SrP₆ trigonal prism]", "Al": "4 P (1 at 2.30, 1 at 2.45 and 2 at 2.46 Å) [AlP₄ tetrahedron, angles 101 to 116°]", "P1": "3 Al (1 at 2.45 and 2 at 2.46 Å), 2 Sr at 3.17 Å and 1 Ba at 3.29 Å", "P2": "1 Al at 2.30 Å, 4 Sr (2 at 3.12 and 2 at 3.21 Å) and 2 Ba at 3.20 Å"}, "shortest_distances_of_other_pairs_Å": {"Al–Al": 3.11, "Sr–Sr": 3.37, "Sr–Al": 3.51, "Ba–Al": 3.65}, "lowest_mixture_of_other_formulas": [{"formula": "Sr3Al2P4", "space_group": "C2/c", "share_of_atoms": 0.667, "formation_energy_eV_per_atom": -1.194, "structure_is_from": "the Materials Project"}, {"formula": "Ba3Al2P4", "space_group": "Pnma", "share_of_atoms": 0.333, "formation_energy_eV_per_atom": -1.192, "structure_is_from": "the Materials Project"}], "energy_above_that_mixture_meV_per_atom": 120}, "structure": {"cell": {"a": 16.608, "b": 4.011, "c": 8.479, "beta": 119.95}, "sites": [["Ba", "2a", 0, 0, 0], ["Sr", "4i", 0.1148, 0, 0.6508], ["Al", "4i", 0.3286, 0, 0.6201], ["P", "4i", 0.2246, 0, 0.2893], ["P", "4i", 0.4813, 0, 0.689]], "relaxed_in": "r²SCAN+rVV10", "before_relaxation": {"source": "a calculated one from the Alexandria database", "space_group": "C2/m", "cell": {"a": 16.662, "b": 4.038, "c": 8.604, "beta": 119.67}, "sites": [["Ba", "2a", 0, 0, 0], ["Sr", "4i", 0.1145, 0, 0.6446], ["Al", "4i", 0.3287, 0, 0.619], ["P", "4i", 0.225, 0, 0.292], ["P", "4i", 0.4823, 0, 0.6896]]}}, "notes_on_the_results": {"notes": ["With a gap as narrow as this crystal's, r²SCAN+rVV10 can put the wrong valley lowest, as it does in Ge.", "Through its 6 P, Ba shares edges with 2 Ba, 4 Sr and 4 Al, and corners with 12 Sr and 2 Al. Through its 6 P, Sr shares faces with 3 Sr, edges with 2 Ba, 2 Sr and 3 Al, and corners with 6 Ba and 4 Al. Through its 4 P, Al shares edges with 2 Ba, 3 Sr and 2 Al, and corners with 1 Ba, 4 Sr and 2 Al (Al–P–Al 109°).", "The formation energy is relative to bcc Ba, fcc Sr (ferromagnetic in r²SCAN+rVV10, unlike the real metal; the moments lower that metal by about 8 meV per Sr atom), fcc Al and black P (measured enthalpies usually start from red P or else from white P, which lies higher).", "No moments survive from a start with parallel spins.", "The band gap is indirect, from a point near k = (1, 0.14, 0) to the zone-boundary point k = (1, 0, 0). At their nearest, the two edges' k-points lie 0.22 Å⁻¹ apart. The least direct gap lies at the zone-boundary point k = (1, 0, 0). Here k is in the reciprocal axes of the conventional cell.", "At its size, the gap in r²SCAN+rVV10 is typically 20 to 40% too narrow, by our tests, and can be under half the real one."], "on_the_method": {"known_error": "On compounds with a large volume per atom in our tests, it missed measured formation enthalpies by 0.06 eV per atom and volumes by 1.7% on average. Its competing phases and elements may have used any of our builds. Put on one zero, their energies agreed within 0.13 meV per atom in nine of ten, but about one magnetic run in fifty ended in another state."}}, "run_times": {"relaxation_and_ground_state": ["The learned potential PET-MAD, first guess at the structure, which DFT may not use (9 atoms): 12 s on 4 vCPUs (Intel Xeon).", "r²SCAN+rVV10 single point (9 atoms, 40 k-points, spin-polarised): 12 s on 4 vCPUs (AMD EPYC).", "r²SCAN+rVV10 single point (9 atoms, 200 k-points): 7 s on 16 vCPUs (AMD EPYC).", "r²SCAN+rVV10 relaxation (9 atoms, 80 k-points, 5 steps): 10 s on 16 vCPUs (AMD EPYC).", "r²SCAN+rVV10 single point with band energies (9 atoms, 108 k-points, bands at 147 k-points): 11 s on 16 vCPUs (AMD EPYC).", "r²SCAN+rVV10 single point with band energies (9 atoms, 108 k-points, bands at 13 k-points): 8 s on 4 vCPUs (AMD EPYC).", "Together these used 9.6 vCPU-minutes."]}}